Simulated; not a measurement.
{"step": "Co(CH3CH(CH2)NC(CH3)NCH(CH3)CH3)* → Co* + CH3CH(CH2)NC(CH3)NCH(CH3)CH3*", "face": "Co(0001)", "about": "Part of a network of reactions for the thermal atomic layer deposition of Co on itself. The slab was cut from the crystal at rev-vdW-DF2's lattice (a = 2.478, c = 4.003 Å), and is 6.0 Å thick, with its lowest 50% of atoms held. It's a magnet in rev-vdW-DF2, with up to 1.7 μB on an atom, and the learned potentials that proposed its structures take no spin. In rev-vdW-DF2's tests of this slab with Cl, CO and an adatom, a finer k-mesh than the energies' moved an energy of adsorption by up to 0.02 eV (1.2%), a wider cell (where the site was the same) by 0.01 eV (0.7%), and more held layers by 0.02 eV (0.9%), where the percentages are of those energies' mean size. r²SCAN+rVV10 makes the clean slab a stronger magnet than rev-vdW-DF2 does (1.80 μB an atom against 1.67), and can stand apart on it: counted from CH₄ and H₂, it puts a C atom 0.67 eV higher, against at most 0.13 on the pure metals without spin.", "method": "Plane-wave PAW DFT in our DFT code. rev-vdW-DF2 made the structures and vibrations, from starts that learned potentials proposed, and r²SCAN+rVV10, optB88-vdW and RPBE are single points on those structures. optB88-vdW is close kin to rev-vdW-DF2, so their agreement shows little, and RPBE has no dispersion, so it binds large fragments too weakly. A star marks what is adsorbed. Each fragment is alone in its cell on a clean face, where a film that grows is crowded and rough. Energies are electronic, with no zero-point energy unless they say so. The slab is Co100, with its lowest 50 atoms held, in a cell of 1.33 nm² by 22.5 Å, with a dipole correction. Its k-mesh is 2×2 shifted for structures and 2×2 shifted for energies, which are extrapolated from a Gaussian smearing of 0.2 eV. Each energy had a search for lower electronic states. rev-vdW-DF2's also tested for a magnet, and the other methods have spin only where it found one. Wavenumbers are with the slab held still, so by the reduced mass the stretch of a bond to one of its atoms is too low, by up to about half where that atom is much the lighter. Reactants and products are each at their lowest found, and apart, from runs that aren't among those timed here. Atoms count as bonded within 1.22 times the sum of their covalent radii plus 0.1 Å, and hollows of different stacking aren't told apart.", "search": "The learned potential PET-MAD began 32 scans, and refined the lowest, which it also tried at 24 other places. Another learned potential climbed from 32 copies of the lowest tops. DFT tried 4 of the lowest paths, and a lower one may exist. Moves between sites and conformers are taken to be faster than the step. One calculator jumped between all these structures, which is the likely cause of any warning on its trajectory's energy.", "known_errors": ["Against 15 barriers of small molecules on Ru, Rh, Ir and NiAl, derived from measurements (three are those of functionals that match molecular beams, one of them RPBE), the mean absolute error was 0.41 eV (46% of the mean size) in rev-vdW-DF2, 0.50 (55%) in r²SCAN+rVV10, 0.35 (39%) in optB88-vdW and 0.16 (18%) in RPBE. On average rev-vdW-DF2 put the 7 from the gas 0.56 eV (77%) too low, the 5 splittings on the surface 0.29 eV (31%) too low and the 3 recombinations 0.28 eV (22%) too high. In rev-vdW-DF2, 29 differences between them of over 0.2 eV (0.87 on average) were 58% off, and 86% had the right sign. So rev-vdW-DF2 missed our pass mark (0.2 eV and 25%, with differences under 50% off and 85% right in sign). RPBE met it. Trends between faces are barely tested. No measured case had a halogen, a precursor or a large ligand, or was on Mo or a silicide.", "In all 26 whole reactions that were checked against tabulated enthalpies (of metal halides, carbonyls and RuO₄), all four methods put the way from the gaseous precursor to the film too far uphill, by a mean 1.6 to 1.9 eV a molecule (47% to 57% of the mean size). Their spread doesn't show this error, and how it's shared among the steps is unknown.", "A random 162 steps were searched again on PET-MAD alone, about three times as hard and from another seed. In rev-vdW-DF2 its top was over 0.1 eV lower (about 14% of a typical barrier) in 24, and that much higher in 11. Only 10 of the lower ones were converged saddles that lead to the products, and those were at most 0.5 eV lower.", "As a test of the program alone, VASP made r²SCAN+rVV10 single points on the same structures for 1099 steps of smaller fragments without spin. Its barriers differed from our DFT code's by a mean 0.004 eV (0.6% of their mean size), and by at most 0.03."], "outcome": "The top is a saddle that was converged on DFT's forces, with a negative curvature along its mode. DFT relaxations from its two sides gave the structures before and after it. Those could stop at 0.05 eV/Å, so either may be a shelf and no true minimum.", "reaction_energy_eV": {"rev-vdW-DF2": 0.03, "r²SCAN+rVV10": 0.01, "optB88-vdW": 0.1, "RPBE": 0.35, "range": "0.34 eV, 278% of their mean size (0.09 eV without RPBE)", "signs": "too near zero to tell"}, "in_rev-vdW-DF2": {"apart": {"Co(CH3CH(CH2)NC(CH3)NCH(CH3)CH3)*": "Co to 3 Co; C to 3 Co; H to 1 Co; N to 2 Co", "Co*": "Co to 3 Co", "CH3CH(CH2)NC(CH3)NCH(CH3)CH3*": "C to 2 Co; N to 2 Co (×2); C to 1 Co"}, "along_the_path": {"before": {"eV_against_the_top_on_the_structures_mesh": -0.38, "parting_Co1–N17_Å": 1.97, "bonded": "Co to 3 Co; C to 2 Co; N to 2 Co; C to 1 Co; N to 1 Co"}, "top": {"eV_against_the_top_on_the_structures_mesh": 0.0, "parting_Co1–N17_Å": 2.79, "bonded": "Co to 4 Co; C to 2 Co; N to 2 Co (×2); C to 1 Co"}, "after": {"eV_against_the_top_on_the_structures_mesh": -0.44, "parting_Co1–N17_Å": 4.41, "bonded": "Co to 3 Co; C to 2 Co; N to 2 Co (×2); C to 1 Co"}}, "at_the_top": {"bonds_to_the_slab_Å": {"Co1–Co(s)": [2.16, 2.25, 2.44, 2.79], "C2–Co(s)": [2.04, 2.27], "N11–Co(s)": [1.96, 2.01], "C12–Co(s)": [2.03], "N17–Co(s)": [2.11, 2.11]}, "own_bonds_Å": {"C2–C5": 1.54, "C5–C7": 1.53, "C5–N11": 1.49, "N11–C12": 1.42, "C12–C13": 1.51, "C12–N17": 1.4, "N17–C18": 1.5, "C18–C20": 1.52, "C18–C24": 1.53}, "bader_charge_e": -0.85, "bader_charges_e": {"Co1": 0.21, "C2": -0.29, "C5": 0.34, "C7": -0.02, "N11": -1.03, "C12": 0.62, "C13": 0.02, "N17": -1.03, "C18": 0.32, "C20": -0.01, "C24": 0.01}, "work_function_eV": {"clean": 5.22, "with_it": 3.77}, "d_band_centre_of_the_bonded_atoms_when_clean_eV": -1.39, "moment_of_the_cell_μB": {"clean": 165.6, "with_it": 165.91}, "largest_move_of_a_slab_atom_Å": 0.26, "wavenumbers_cm-1": "47i 63 91 92 110 131 143 158 161 177 207 231 237 248 265 282 289 310 315 341 384 415 435 457 476 527 568 583 601 752 812 851 886 890 915 936 961 976 991 998 1071 1084 1108 1123 1138 1171 1194 1226 1266 1280 1293 1319 1320 1330 1350 1353 1366 1396 1412 1418 1420 1424 1427 1435 1440 2535 2771 2797 2893 2900 2908 2930 2934 2939 2957 2962 2986 2991 2996 3009 3046", "structure_Å": "Co1 0.00 0.00 1.68; C2 -3.48 -2.19 1.81; H3 -4.14 -1.50 2.36; H4 -4.02 -3.18 1.90; C5 -2.13 -2.34 2.55; H6 -2.20 -3.24 3.18; C7 -1.82 -1.16 3.46; H8 -0.83 -1.27 3.94; H9 -1.86 -0.21 2.88; H10 -2.56 -1.06 4.27; N11 -1.03 -2.55 1.57; C12 0.17 -3.17 2.03; C13 0.03 -4.26 3.07; H14 0.93 -4.89 3.11; H15 -0.15 -3.86 4.08; H16 -0.81 -4.91 2.80; N17 1.36 -2.43 1.92; C18 2.32 -2.55 3.07; H19 1.71 -2.81 3.95; C20 3.40 -3.61 2.91; H21 4.03 -3.66 3.81; H22 2.99 -4.61 2.72; H23 4.08 -3.34 2.07; C24 2.94 -1.18 3.35; H25 3.56 -1.23 4.26; H26 2.17 -0.41 3.49; H27 3.58 -0.86 2.51; Co(s) -0.57 -1.39 0.00; Co(s) -1.64 0.82 0.06; Co(s) 1.96 -1.34 0.22; Co(s) 0.91 0.91 -0.06; Co(s) -3.00 -1.32 0.02; Co(s) -4.10 -3.47 0.05; Co(s) -1.59 -3.55 -0.01; Co(s) 0.95 -3.59 0.21"}}, "notes": ["Whatever has over nine atoms other than H is in a wider cell than the rest. Each energy is taken against its own cell's clean slab."], "doubts": ["Some of these results are doubtful; see the notes after them."], "notes_on_the_results": {"doubts": ["Co(CH3CH(CH2)NC(CH3)NCH(CH3)CH3)* changes the cell's moment by +1.1 μB in rev-vdW-DF2, but by +3.1 in r²SCAN+rVV10, so their magnetic states may differ.", "The top changes the cell's moment by +0.3 μB in rev-vdW-DF2, but by +3.1 in r²SCAN+rVV10, so their magnetic states may differ."]}, "run_times": ["a search for a fragment's poses with the learned potential PET-MAD (127 atoms): 1,651 s on 16 vCPUs (Intel Xeon).", "a search for a step's saddles with the learned potential PET-MAD (127 atoms): 1,653 s on 16 vCPUs (AMD EPYC).", "rev-vdW-DF2 search for a saddle and its ends in our DFT code, with the learned potential PET-MAD choosing the steps, 3 runs (127 atoms): 1,003 to 4,398 s each on 16 vCPUs (AMD EPYC, Intel Xeon).", "rev-vdW-DF2 relaxation of a slab in our DFT code (100 atoms): 225 s on 16 vCPUs (AMD EPYC).", "rev-vdW-DF2 single point on a slab in our DFT code, with a search for lower electronic states, 3 runs (100 to 127 atoms): 259 to 1,244 s each on 16 vCPUs (AMD EPYC, Intel Xeon).", "r²SCAN+rVV10 single point on a slab in our DFT code, with a search for lower electronic states, 2 runs (100 to 127 atoms): 455 to 800 s each on 16 vCPUs (AMD EPYC).", "optB88-vdW single point on a slab in our DFT code, with a search for lower electronic states, 2 runs (100 to 127 atoms): 285 to 370 s each on 16 vCPUs (AMD EPYC).", "RPBE single point on a slab in our DFT code, with a search for lower electronic states, 2 runs (100 to 127 atoms): 281 to 377 s each on 16 vCPUs (AMD EPYC, Intel Xeon).", "searches for saddles and their ends with a learned potential, and not DFT (127 atoms): 21 s on one shared H100.", "rev-vdW-DF2 force constants of an adsorbate by finite differences in our DFT code, 5 runs (127 atoms): 1,532 to 6,457 s each on 16 vCPUs (AMD EPYC, Intel Xeon)."]}